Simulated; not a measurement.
{"formula": "Pb2CdO2Cl2", "space_group": "C2/m", "property": "one free layer's structure and bands, and the energy to peel it off the crystal", "method": {"name": "r²SCAN+rVV10, with HSE06 for the gap that is marked so", "program": "dft", "known_error": "In our tests its exfoliation energies lay within the wide scatter of measurements for three crystals and 35% under the one measurement for a fourth, the gaps of 11 monolayers were on average a fifth narrower than tunnelling spectra give on a substrate (which itself narrows them), and the ionisation energies of three dichalcogenides were within 0.15 eV of the usual values on a substrate, so that with the narrow gaps their affinities came out 0.4 to 0.6 eV too large, while wide-gap BN's ionisation energy was 1.5 eV too small. Those tests were all without HSE06."}, "notes": ["Here k is in the reciprocal vectors of the layer's cell.", "The layer's other figures leave out spin–orbit coupling.", "The layer was relaxed with about 14 Å of vacuum between its images, keeping its symmetry, and wasn't tested for distortions or unstable vibrations. Its cell is converged to about 0.3% by its stress, with any steps made between relaxations in fixed cells.", "The space group and the ground state are the bulk crystal's, as are the sizes of the errors in the later notes, though their warnings about the method hold for the layer too.", "The remaining notes are on the crystal's structure and ground state.", "The gap in r²SCAN+rVV10 is typically 20 to 30% too narrow, by our tests.", "With spin–orbit coupling a gap in r²SCAN+rVV10 is usually too narrow, so it needn't be nearer the real one than the gap without."], "caution": "Some of these results are doubtful; see the notes after them.", "values": {"exfoliation_energy_meV_per_Å2": 22.7, "exfoliation_energy_meV_per_atom": 76, "layer_band_gap_eV": 3.65, "layer_gap_is_direct": true, "layer_valence_top_at": "k = (0, 0.5)", "layer_conduction_bottom_at": "k = (0, 0.5)", "layer_band_gap_hse06_eV": 4.22, "layer_band_gap_with_spin_orbit_eV": 3.4, "layer_ionisation_energy_eV": 6.24, "layer_electron_affinity_eV": 2.59, "layer_magnetic_order": "none", "layer_thickness_between_outermost_nuclei_Å": 3.74, "layer_strain_when_freed_percent": {"least": -0.5, "greatest": -0.3}, "layer_spacing_in_the_crystal_Å": 6.4, "shortest_contact_between_layers_Å": 3.55}, "structure": {"free_layer": {"layer_group_in_its_standard_setting": "c2/m11", "cell": {"a": 3.788, "b": 6.412, "gamma": 107.18}, "columns": ["element", "x", "y", "height_Å"], "atoms": [["Pb", 0.2366, 0.4733, -1.54], ["Pb", 0.7633, 0.5267, 1.54], ["Cd", 0.5, 0.0, 0.0], ["O", 0.6734, 0.3469, -0.441], ["O", 0.3266, 0.6531, 0.441], ["Cl", 0.9616, 0.9233, -1.87], ["Cl", 0.0384, 0.0767, 1.87]], "relaxed_in": "r²SCAN+rVV10"}, "bulk_crystal": {"cell": {"a": 12.288, "b": 3.807, "c": 7.677, "beta": 123.52}, "sites": [["Pb", "4i", 0.183, 0, 0.7587], ["Cd", "2a", 0, 0, 0], ["O", "4i", 0.1947, 0, 0.0688], ["Cl", "4i", 0.432, 0, 0.7014]], "relaxed_in": "r²SCAN+rVV10", "starting_structure": "a calculated one from the Materials Project"}}, "ground_state": {"method": "r²SCAN+rVV10", "program": "dft", "energy_above_hull_meV_per_atom": 0, "magnetic_order": "none"}, "notes_on_the_results": {"notes": ["Where the edges lie is less sure than the gap, since other valleys may come close.", "In HSE06, by the DFT code, at the same positions and without spin–orbit coupling, the layer's gap is 4.22 eV, direct or nearly so. The crystal's gap in HSE06 is 3.35 eV.", "In the DFT code's r²SCAN+rVV10, the layer's gap is 3.40 eV with spin–orbit coupling and 3.65 eV without.", "The shortest contact between the crystal's layers is Pb–Cl, which may be partly a chemical bond, unlike those in the van der Waals crystals of our tests."]}, "run_times": {"this_property": ["r²SCAN+rVV10 single point, 10 runs (7 atoms): from 8 s (36 k-points, cell with vacuum) to 15 s (180 k-points) on 4 vCPUs (AMD EPYC), summing to 2.1 min.", "r²SCAN+rVV10 relaxation in a fixed cell, 4 runs (7 atoms, 36 k-points, cell with vacuum): from 6 s to 8 s (both of those: 5 steps) on 16 vCPUs (AMD EPYC), summing to 29 s.", "r²SCAN+rVV10 single point with band energies, 2 runs (7 atoms, bands at 60 k-points, cell with vacuum): 7 s (36 k-points) and 9 s (24 k-points) on 16 vCPUs (AMD EPYC).", "r²SCAN+rVV10 single point with band energies, 2 runs (7 atoms, bands at 14 k-points, cell with vacuum): 12 s (36 k-points) and 15 s (24 k-points) on 4 vCPUs (AMD EPYC).", "HSE06 single point with band energies, 2 runs (7 atoms): 14 s (72 k-points, bands at 2 k-points) and 16 s (15 k-points, bands at 3 k-points, cell with vacuum) on 16 vCPUs (AMD EPYC).", "r²SCAN+rVV10+SOC single point with band energies, 2 runs (7 atoms, 24 k-points, cell with vacuum): 13 s (bands at 11 k-points) and 15 s (with a search for the band edges over many further k-points) on 16 vCPUs (AMD EPYC).", "Together these used 38 vCPU-minutes."]}}